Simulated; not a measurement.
{"formula": "PdH", "space_group": "Fm-3m", "property": "relaxed structure and ground state", "method": {"name": "r²SCAN+D3", "program": "dft", "in_general": "The crystal is relaxed with density functional theory in a plane-wave PAW code, using r²SCAN+D3, with spin. That is r²SCAN, a meta-GGA functional, with the D3(BJ) correction for dispersion forces. DFT starts from a learned potential's guess (PET-MAD or PET-OMat) where that lies near the starting structure, and from the starting structure too where the guess goes far. A few collinear magnetic orders are tried wherever a moment survives, and the relaxation keeps the starting symmetry unless such an order lowers it. All this is at 0 K, for perfectly ordered crystals, without zero-point energy, spin–orbit coupling or a Hubbard U. D3 adds an attraction between pairs of atoms, whose strength goes by their elements and their numbers of neighbours. It is used with Becke–Johnson damping and without its three-body term. D4 has one, but its pair terms differ too, since they depend on charges and have other fitted numbers. In the binding between layers, chains or molecules, that difference outweighed the triples in about half of 38 crystals that we compared. For some elements the pairs' strength can change abruptly with the number of neighbours, which put steps of up to 75 meV per atom in the energies of their measured crystals as we scaled the cells. Such steps turned up with Cr, Mn, Fe, Co, Ni, Ge, Mo, Tc, Ru, Pd, In, Sn, W, Re, Tl and Pb, though seldom with some of them."}, "notes": ["The dispersion term of r²SCAN+D3 can change abruptly with an atom's number of neighbours. As we scaled measured crystals' cells, this put steps of up to 2 meV per atom in the energies of some with Pd. We didn't check this crystal or its elements' references for such a step. One could make its cell and energy wrong."], "structure": {"cell": {"a": 4.077}, "sites": [["Pd", "4a", 0, 0, 0], ["H", "4b", 0.5, 0.5, 0.5]], "relaxed_in": "r²SCAN+D3", "starting_structure": "a measured one from the Crystallography Open Database", "before_relaxation": {"space_group": "Fm-3m", "cell": {"a": 4.085}, "sites": [["Pd", "4a", 0, 0, 0], ["H", "4b", 0.5, 0.5, 0.5]]}}, "values": {"volume_Å3_per_atom": 8.47, "density_g_per_cm3": 10.53, "formation_energy_eV_per_atom": -0.086, "band_gap_eV": 0.0, "magnetic_order": "none"}, "measured": ["Measured at an unlisted temperature: a = 4.085 Å (Schirber and Morosin, Physical Review B 12, 117, 1975; COD 1539199). The relaxed volume is 0.6% smaller."], "notes_on_the_results": {"notes": ["Relaxed PdH: space group Fm-3m, 2 atoms in the primitive cell, 8.47 Å³ per atom, 10.53 g/cm³", "Neighbours: Pd has 6 H at 2.04 Å and 12 Pd at 2.88 Å [PdH₆ octahedron]. H has 6 Pd at 2.04 Å.", "Formation energy: −0.086 eV per atom, from fcc Pd (space group Fm-3m, ferromagnetic in r²SCAN+D3, unlike the real metal; the moments lower it by about 10 meV per atom) and H₂ molecules.", "Magnetism: no moments. No lower state came from starting with parallel spins. The first, coarse run had moments, which died in the relaxation.", "Band gap (r²SCAN+D3): none, so it is a metal. The density of states at the Fermi level, averaged over about 0.1 eV, is 0.22 per eV per atom."]}, "run_times": {"this_calculation": ["r²SCAN+D3 single point, 4 runs (2 atoms): from 3 s (15×15×15 k-mesh, light settings) to 8 s (8×8×8 k-mesh, spin-polarised) on 4 vCPUs, summing to 19 s.", "r²SCAN+D3 relaxation, 3 runs (2 atoms): from 5 s (23×23×23 k-mesh, 4 steps) to 14 s (17×17×17 k-mesh, spin-polarised, 5 steps) on 4 vCPUs, summing to 25 s.", "r²SCAN+D3 single point with band energies (2 atoms, 14×14×14 k-mesh, bands at 376 k-points): 4 s on 4 vCPUs (AMD EPYC).", "s-dftd3, D3 dispersion energies at several volumes (2 atoms): 1 s on 4 vCPUs (Intel Xeon).", "Together these used 3.3 vCPU-minutes."]}}